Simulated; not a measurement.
{"formula": "Sc4TiZn5", "space_group": "P4/mmm", "property": "magnetic ground state among collinear orders", "method": {"name": "r²SCAN", "program": "dft", "known_error": "On metals with no moment on V to Ni or in an f shell in our tests, it told rightly whether a magnet has a net moment or is an antiferromagnet in 4 of 7, gave moments to 7 of 18 that have no magnetic order, and made weak magnets' moments several times too large. Its competing phases and elements may have used any of our builds. Put on one zero, their energies agreed within 0.13 meV per atom in nine of ten, but about one magnetic run in fifty ended in another state."}, "notes": ["The moments are spins alone, and a site's is that within a sphere whose radius is about 0.4 of its atom's shortest bond.", "A label such as Sc1 counts that element's sites, in the structure's order.", "r²SCAN can give a metal moments that are too large, or that the real one lacks, and can choose the wrong order."], "caution": "Some of these results are doubtful; see the notes after them.", "structure": {"cell": {"a": 3.314, "c": 16.24}, "sites": [["Sc", "2g", 0, 0, 0.1908], ["Sc", "2g", 0, 0, 0.397], ["Ti", "1a", 0, 0, 0], ["Zn", "1d", 0.5, 0.5, 0.5], ["Zn", "2h", 0.5, 0.5, 0.0888], ["Zn", "2h", 0.5, 0.5, 0.2938]], "relaxed_in": "r²SCAN", "starting_structure": "a calculated one from the Alexandria database"}, "values": {"magnetic_order": "antiferromagnetic", "kind_of_order_is_decided_in_this_method": true, "net_moment_μB_per_formula_unit": 0.0, "site_moments_μB": {"Sc1": [0.1, -0.1], "Ti": [0.83, -0.83]}, "list_of_orders": [{"order": "the ground state's order (spins opposed in half of the Ti–Ti pairs at 3.31 Å, all at 4.68 Å and all at 16.31 Å)", "energy_meV_per_magnetic_atom": -24}, {"order": "spins opposed in half of the Ti–Ti pairs at 3.31 Å, all at 4.68 Å and none at 16.31 Å", "energy_meV_per_magnetic_atom": -23}, {"order": "spins opposed in none of the Ti–Ti pairs at 3.31 Å, none at 4.68 Å and all at 16.31 Å", "energy_meV_per_magnetic_atom": -1.7}, {"order": "parallel spins", "energy_meV_per_magnetic_atom": 0}, {"order": "spins opposed in all of the Ti–Ti pairs at 3.31 Å, none at 4.68 Å and all at 16.31 Å (0.6 μB on Ti)", "energy_meV_per_magnetic_atom": 5.6}]}, "ground_state": {"method": "r²SCAN", "program": "dft", "energy_above_hull_meV_per_atom": 13}, "notes_on_the_results": {"notes": ["By their coarse meshes of k-points, the list's energies can be several meV off.", "Spins are opposed in half of the Ti–Ti pairs at 3.31 Å and in all at 4.69 Å. The spins form alternating (101) layers, 3.2 Å apart.", "This is the lowest state found from eight collinear starts. The list's distances and energies, per Ti, are from rougher runs with fewer k-points, on the structure relaxed from parallel spins. With the two compared states relaxed and with the full k-points, this state lies 25 meV per Ti below parallel spins. The list leaves out further states, from +1.5 up."]}}